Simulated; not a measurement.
{"formula": "Ba2LaTaO6", "space_group": "C2/m", "property": "point defect", "of": {"defect": "Ta vacancy"}, "method": {"name": "r²SCAN supercell at one k-point, searched from several starting structures in PBEsol, corrected for its size, and set against HSE06's band edges", "program": "VASP 6.6.1, with our DFT code for the band edges and the permittivity, and pydefect 0.10.1 for the correction", "known_error": "This sort of defect wasn't checked systematically, but donors' levels deeper than 0.1 eV were 0.4 eV from measured ones on average, and anion vacancies' 0.6 eV, and localised holes were up to 0.8 eV too deep; formation energies were 0.5 eV off for Schottky and Frenkel pairs, nearly all in halides, and a like calculation of neutral oxygen vacancies was 0.8 eV off."}, "notes": ["Charges from +3 to −5 were calculated, in a supercell of 60 atoms whose images lie 10.5 Å apart. There, at one mean-value k-point, away from Γ, VASP relaxed 77 defect structures with PBEsol, and then, with r²SCAN, the best at each charge that the defect held. A relaxation stops, often at its first step in the second functional, once it is predicted to gain under 4 meV more in the first or 8 meV in the second, and that gain is counted. One that runs out of steps may have up to 50 meV left. The size correction (after Kumagai and Oba) uses a static permittivity of 30 to 48 by axis.", "The remaining notes are on the crystal's structure and ground state.", "In a wide-gap oxide of Ti, V, Nb, Ta, Mo or W, the gap in r²SCAN is typically 0 to 15% below the measured edge of absorption, by our tests."], "caution": "Some of these results are doubtful; see the notes after them.", "structure": {"cell": {"a": 10.533, "b": 6.094, "c": 6.169, "beta": 125.14}, "sites": [["Ba", "4i", 0.2479, 0, 0.7412], ["La", "2a", 0, 0, 0], ["Ta", "2d", 0, 0.5, 0.5], ["O", "4i", 0.2738, 0, 0.2023], ["O", "8j", 0.0394, 0.269, 0.3145]], "relaxed_in": "r²SCAN", "starting_structure": "a calculated one from the Materials Project"}, "values": {"host_band_gap_eV": 5.1, "stable_charges": [3, 2, -1, -3, -4, -5], "further_charges_may_be_stable": true, "transition_levels": [{"charges": "+3/+2", "above_valence_band_eV": 0.81, "below_conduction_band_eV": 4.29}, {"charges": "+2/-1", "above_valence_band_eV": 1.9, "below_conduction_band_eV": 3.2}, {"charges": "-1/-3", "above_valence_band_eV": 2.06, "below_conduction_band_eV": 3.03}, {"charges": "-3/-4", "above_valence_band_eV": 2.34, "below_conduction_band_eV": 2.76}, {"charges": "-4/-5", "above_valence_band_eV": 2.35, "below_conduction_band_eV": 2.75, "kind": "hole localised at the defect"}], "formation_energy_with_fermi_level_at_valence_band_top_eV": {"+3": 1.28, "+2": 2.09, "+1": 4.44, "0": 6.02, "-1": 7.78, "-3": 11.91, "-4": 14.25, "-5": 16.59}, "formation_energy_with_fermi_level_in_mid_gap_eV": 3.85, "growth_for_these_energies": {"favours_the_defect": "most", "chemical_potentials_from_elements_at_0_K_eV": {"Ta": -10.72}, "in_equilibrium_with": ["O₂ gas at 1000 K and 1 bar", "solid BaO from the Materials Project", "solid BaLa₂O₄ from the Materials Project"]}, "opposite_growth": {"chemical_potentials_from_elements_at_0_K_eV": {"Ta": 0.0}, "in_equilibrium_with": ["elemental Ta"], "adds_to_formation_energy_eV": 10.72}, "unpaired_electrons": {"+3": 0, "+2": 1, "-1": 0, "-3": 0, "-4": 1, "-5": 0}}, "ground_state": {"method": "r²SCAN", "program": "our DFT code", "energy_above_hull_meV_per_atom": 0, "magnetic_order": "none"}, "notes_on_the_results": {"notes": ["Aligned by the mean electrostatic potential, HSE06's valence-band top lies 0.72 eV below r²SCAN's, and its conduction-band bottom 0.24 eV above r²SCAN's, whose gap is 4.14 eV with the supercell's settings. These values leave out spin–orbit coupling, which hardly changes the ground state's gap. Unless it is said below, a deep level stays put while those edges move, so its depth changes by that edge's shift.", "The level (+2/−1) takes more than one electron at once (negative U), and there the charge +1 lies 0.45 eV higher and 0 lies 0.14 eV higher. The level (−1/−3) is where those two charges cross, but the charge −2 may be stable between them, since its hole might trap itself in so polar a crystal, and no distortion that would trap it was calculated. The charge of −1 may not be stable at all, since the state at a charge of −2 may lie lower. At the level (−4/−5) the hole is localised on a pair of O that were 3.14 Å apart. Its energy is taken from the orbital that it empties, in the distorted cell with that orbital filled, since r²SCAN would spread it out, and moves with the valence-band top from r²SCAN to HSE06.", "At a charge of −5, its 6 nearest O (at first 2.00 Å away) move about 0.3 Å outwards. At a charge of −3, one O atom nearby moves 1.0 Å, and then has 1 O at 1.48 Å, while 3 other O atoms move 0.5 to 0.9 Å. At a charge of −1, one O atom nearby moves 1.2 Å, and then has 1 O at 1.49 Å, while 2 other O atoms move 0.9 Å, and 4 atoms have between them formed 2 O–O bonds of 1.49 Å. At a charge of +2, with one unpaired electron and 87% of the atoms' spin on two O, one O atom nearby moves 1.1 Å, and then has 1 O at 1.46 Å, while 5 other O atoms move 0.7 to 1.1 Å, and 6 atoms have between them formed 3 O–O bonds of 1.35 to 1.46 Å. At a charge of +3, one O atom nearby moves 1.5 Å towards the site, and then has 2 O at 1.38 to 1.62 Å, while 2 other O atoms move 0.9 to 1.1 Å, and 6 atoms have between them formed 3 O–O bonds of 1.38 to 1.47 Å. At a charge of −4 the defect has the localised hole. It is shared by two O, which close from 3.14 to 2.60 Å and hold 45% and 31% of its orbital.", "At a charge of +2 the defect can capture an electron from the conduction-band bottom, which frees 2.75 eV. Its luminescence isn't settled, since with the atoms held the charge of +1 didn't stay on the defect, so these numbers are only for information. The atoms then rearrange, by 17.2 amu^½ Å in mass-weighted distance, and give 2.81 eV to phonons, which is more than that, so it gives off no light. Of that relaxation, 0.33 eV is the correction for the cell's size, mostly for the ions' polarisation beyond it. The motion and its forces are only those within the cell. An atom moves by 1.5 Å or more, so that distance is too long if a like site lies nearer. By the forces that set off that motion, the phonons' mean energy is 8 meV, and so the Huang–Rhys factor is 353. The two states' parabolas cross 0.00 eV up, which is the classical barrier to capture without light. Any error in HSE06's gap passes into these energies. This capture is at the level (+2/+1), 2.35 eV above the valence-band top and 2.75 eV below the conduction-band bottom. That isn't among the levels above, since the state at a charge of +1 misses being stable by 0.45 eV where it comes nearest. In that state, with two unpaired electrons and 71% of the atoms' spin on four O, one O atom nearby moves 1.2 Å, and then has 1 O at 1.37 Å, while 2 other O atoms move 0.9 Å, and 4 atoms have between them formed 2 O–O bonds of 1.37 to 1.42 Å.", "At a charge of −1 at least one starting structure didn't settle, or rearranged the whole cell, and is left out. At a charge of −3 or above, the vacancy's holes can bond the anions around it in many ways. So further starting structures brought those anions together, or moved one towards the empty site. The most promising new structures, if any, were also relaxed in r²SCAN, and count where it finds them clearly lower. A still lower one isn't ruled out. At a charge of −5 the correction for the cell's size is 2.7 eV. It takes the charge as a point, and hasn't been tested here at so high a charge, so what rests on that state is less sure than usual.", "These further numbers aren't settled. A state at a charge of −2 isn't counted, since this method can't put a further, loosely held hole on the same footing as the trapped first one. If it is counted, then by r²SCAN's own states, at +3, +2, +1, 0, −1, −2, −3, −4 and −5, without the trapped one, the metastable (−2/−3) lies 1.81 eV above the valence-band top.", "By this method a hole also traps itself in the perfect crystal, by 0.68 eV, so no more than the rest of its depth binds it to the defect.", "O₂ is taken as no richer than at 1000 K and 1 bar, and all else is at 0 K. With the Fermi level less than 1.78 eV below the conduction-band bottom its energy is below zero, so it would form until it had pushed the Fermi level back.", "The size correction reaches 2.7 eV, so the energy at a charge of −5 is less sure. By this method, the last hole at a charge of +3 is bound hardly more deeply, if at all, than one that traps itself in the perfect crystal, which gains 0.68 eV with its self-interaction avoided. So it may belong or pass to the host, and that charge may not be stable. The charge −4 is stable by only 0.01 eV, which is within this method's error, so it may not be stable at all. Each charge's spin was chosen at a k-point that splits degenerate levels, and in PBEsol unless another came close there, so a higher one may be the true one. Only the nearest neighbours are listed, so longer bonds may be left out. In such a compound of Ta, HSE06's gap may be too wide as well as too narrow, and the levels' depths err with it. The edges' error also passes into the formation energies of charged states, and of those with a shallow or localised carrier."]}, "run_times": {"this_property": ["Our DFT code, r²SCAN single point (10 atoms, 60 k-points): 7 s on 4 vCPUs (AMD EPYC).", "Our DFT code, HSE06 single point with band energies (10 atoms, 3×3×3 k-mesh, bands at 8 k-points): 31 s on 16 vCPUs (AMD EPYC).", "Our DFT code, r²SCAN single point with band energies (10 atoms, 5×5×5 k-mesh, bands at 4 k-points): 15 s on 4 vCPUs (Intel Xeon).", "Our DFT code, r²SCAN DFPT Γ-point phonons, permittivity and Born charges with their ground state (10 atoms, 60 k-points, further k-points of its own for the field's response): 18 s on 16 vCPUs (AMD EPYC).", "pydefect, finite-size charge corrections, 98 runs: 1 to 3 s each on 4 vCPUs, summing to 3.8 min.", "Its runs, timed or not, include those on the perfect crystal, and any on an element, but not those behind its hull of competing phases."]}}